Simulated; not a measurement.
{"formula": "La7Rh4Pt", "space_group": "Cm", "property": "electric field gradients and quadrupole couplings", "method": {"name": "r²SCAN", "program": "dft", "known_error": "These runs use's own PAW data, which differ from the ground state's."}, "notes": ["The gradients are for atoms at rest. Vzz is the tensor's principal value of largest size. A coupling is the size of eQVzz/h, for the isotope's tabulated quadrupole moment Q (Stone, IAEA, INDC(NDS)-0833, 2021). A site's number counts its element's sites in the structure's order.", "Spin–orbit coupling is left out, which can move the gradients at and beside Pt. In our tests it moved some heavy elements' by next to nothing, and Bi's in Bi₂Se₃ by over half.", "We haven't compared a gradient at Pt with measurement, so the known error doesn't cover it."], "values": {"sites": {"La1": {"Vzz_1e21_V_per_m2": 5.4, "asymmetry": 0.13, "isotope": "139La", "quadrupole_coupling_size_MHz": 26.9, "highest_NQR_line_MHz": 5.76}, "La2": {"Vzz_1e21_V_per_m2": 6.92, "asymmetry": 0.28, "isotope": "139La", "quadrupole_coupling_size_MHz": 34.5, "highest_NQR_line_MHz": 7.33}, "La3": {"Vzz_1e21_V_per_m2": 6.73, "asymmetry": 0.32, "isotope": "139La", "quadrupole_coupling_size_MHz": 33.5, "highest_NQR_line_MHz": 7.11}, "La4": {"Vzz_1e21_V_per_m2": 5.92, "asymmetry": 0.36, "isotope": "139La", "quadrupole_coupling_size_MHz": 29.5, "highest_NQR_line_MHz": 6.24}, "La5": {"Vzz_1e21_V_per_m2": 8.59, "asymmetry": 0.12, "isotope": "139La", "quadrupole_coupling_size_MHz": 42.8, "highest_NQR_line_MHz": 9.15}, "La6": {"Vzz_1e21_V_per_m2": -4.67, "asymmetry": 0.15, "isotope": "139La", "quadrupole_coupling_size_MHz": 23.3, "highest_NQR_line_MHz": 4.97}, "La7": {"Vzz_1e21_V_per_m2": -2.93, "asymmetry": 0.03, "isotope": "139La", "quadrupole_coupling_size_MHz": 14.6, "highest_NQR_line_MHz": 3.13}, "Rh1": {"Vzz_1e21_V_per_m2": -7.73, "asymmetry": 0.43}, "Rh2": {"Vzz_1e21_V_per_m2": -7.67, "asymmetry": 0.47}, "Rh3": {"Vzz_1e21_V_per_m2": -1.86, "asymmetry": 0.23}, "Rh4": {"Vzz_1e21_V_per_m2": 3.91, "asymmetry": 0.11}, "Pt": {"Vzz_1e21_V_per_m2": -8.09, "asymmetry": 0.53, "Vzz_axis": "towards a neighbouring La"}}}, "structure": {"cell": {"a": 13.792, "b": 4.066, "c": 12.488, "beta": 105.07}, "sites": [["La", "2a", 0, 0, 0], ["La", "2a", 0.0789, 0, 0.3039], ["La", "2a", 0.2337, 0, 0.8607], ["La", "2a", 0.388, 0, 0.4103], ["La", "2a", 0.4791, 0, 0.7167], ["La", "2a", 0.6891, 0, 0.5669], ["La", "2a", 0.7794, 0, 0.1446], ["Rh", "2a", 0.0397, 0, 0.5418], ["Rh", "2a", 0.4288, 0, 0.1694], ["Rh", "2a", 0.6213, 0, 0.9328], ["Rh", "2a", 0.7336, 0, 0.3567], ["Pt", "2a", 0.8517, 0, 0.7807]], "relaxed_in": "r²SCAN", "starting_structure": "a calculated one from the Alexandria database"}, "ground_state": {"method": "r²SCAN", "program": "dft", "energy_above_hull_meV_per_atom": null, "magnetic_order": "none"}, "notes_on_the_results": {"notes": ["By Löwdin's projections in the DFT code, Pt's d orbitals hold 8.99 electrons, and dxy + dx²−y² − (dxz + dyz)/2 − dz² is 0.00, with z along the axis of Vzz. These counts move charge from anions to cations, so they compare only between sites with like neighbours, and to about 0.03 electron. A positive imbalance makes Vzz more positive, but uneven p orbitals, which aren't counted, often outweigh it.", "The gradient at Pt is what is left of large parts that cancel.", "At La1, La2, La3, La4, La5, La6, La7, Rh1, Rh2, Rh3 and Rh4, a coarser mesh of k-points may change the gradient by up to a quarter, or by 0.04 × 10²¹ V/m² where it is small.", "The remaining notes are on the crystal's structure and ground state.", "We don't give the energy above the hull, which is in doubt."]}, "run_times": {"this_property": ["r²SCAN single point with electric field gradients (12 atoms, 640 k-points): 1.9 min on 16 vCPUs (Intel Xeon).", "r²SCAN single point with electric field gradients on a coarser k-mesh as a check (12 atoms, 288 k-points): 3.5 min on 4 vCPUs (Intel Xeon).", "r²SCAN single point (12 atoms, 288 k-points): 50 s on 16 vCPUs (AMD EPYC).", "Together these used 57 vCPU-minutes."]}}